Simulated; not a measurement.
{"formula": "MnNi2Pt8", "space_group": "C2/m", "property": "magnetocrystalline anisotropy and orbital moments", "method": {"name": "r²SCAN with spin–orbit coupling, in the projected form, by second variation, summed by tetrahedra", "program": "dft", "known_error": "On 20 ferromagnetic metals in our tests, given their measured structures and orders, it had the measured easy direction for 16 and the anisotropy constant within a factor of two for 10, but another order can reverse its sign. r²SCAN has no unique form for spins that can tilt. On 60 random magnets with small cells, in the DFT code but with smearing, older PAW data and coarser k-meshes, the spin–orbit part in its multicollinear form, which we trust less, differed from the projected form's by a median of 21%, and had the other sign for 6. In the projected form, second variation came within 10% of self-consistent runs for 56 of the 58 of those that had both."}, "notes": ["The anisotropy field is 2K/M, the magnetic hardness is √(K/μ₀M²), and the bound on the energy product is for a coercivity as large as that field.", "With so heavy an element, second variation can be a third off a self-consistent result.", "The anisotropy is for 0 K, and includes the dipolar energy. We haven't tested the orbital moments against measurements.", "An element's sites are numbered as they come in the structure.", "The remaining notes are on the crystal's structure and ground state.", "r²SCAN can give a metal moments that are too large, or that the real one lacks, and can choose the wrong order."], "structure": {"cell": {"a": 13.909, "b": 3.884, "c": 6.154, "beta": 106.43}, "sites": [["Mn", "2a", 0, 0, 0], ["Ni", "4i", 0.2749, 0, 0.3634], ["Pt", "4i", 0.0986, 0, 0.4551], ["Pt", "4i", 0.1816, 0, 0.9208], ["Pt", "4i", 0.3589, 0, 0.8047], ["Pt", "4i", 0.4534, 0, 0.2734]], "relaxed_in": "r²SCAN", "starting_structure": "a calculated one from the Alexandria database"}, "values": {"anisotropy_constant_MJ_per_m3": 3.42, "anisotropy_energy_meV_per_magnetic_atom": 1.1, "easy_axis": "[−0.24 0 1]", "hard_axis": "[0.62 0 1]", "direction_is_clear_of_the_k_point_error": true, "anisotropy_field_T": 14, "magnetic_hardness_parameter": 3.43, "bound_on_the_energy_product_kJ_per_m3": 73, "spin_magnetisation_T": 0.6, "orbital_moments_μB": {"spins along [−0.24 0 1]": {"Mn": 0.032, "Ni": 0.025, "Pt1": 0.078, "Pt2": 0.048, "Pt3": 0.056, "Pt4": 0.042}, "spins along b": {"Mn": 0.035, "Ni": 0.018, "Pt1": 0.071, "Pt2": 0.054, "Pt3": 0.067, "Pt4": 0.047}}}, "ground_state": {"method": "r²SCAN", "program": "dft", "energy_above_hull_meV_per_atom": 39, "magnetic_order": "ferromagnetic"}, "notes_on_the_results": {"notes": ["Spin–orbit coupling is added to the collinear state by second variation. In r²SCAN the spin moments within atomic spheres are Mn 4.04, Ni 1.09, Pt1 0.30, Pt2 0.24, Pt3 0.32, Pt4 0.25 μB. The magnetic atoms are taken to be those of Mn and Ni.", "The easiest direction is [−0.24 0 1]. Spins along b cost 1.14 meV per magnetic atom more, and along [0.62 0 1], the hardest, 1.73. The barrier between the first two is K = 3.42 MJ/m³, to within about 0.16 from the k-points and how they are summed.", "In meV per magnetic atom, the energy along b less that along [−0.24 0 1] is made of +1.25 from spin–orbit coupling in second variation with smearing, −0.11 from removing the smearing and −0.01 from the dipolar fields between the atoms (without a sample's shape). Half the change in each element's spin–orbit energy is Mn −0.05, Ni −0.05, Pt +1.22. That splits what two elements cause together equally between them, and would add up to the first part if second order were exact.", "Orbital moments are means over a site's atoms, projected on orthogonalised (Löwdin) atomic orbitals, in second variation, and positive where parallel to the atom's spin.", "The dipolar part is summed over the spin density of the run without spin–orbit coupling. It leaves out each atom's field on itself, taking an atom to be all the points that lie nearest to it.", "In its projected form, r²SCAN sees the spin density only along the direction that is being tested, so a tilt of the spins away from that direction has no exchange field.", "The finest k-mesh has 7,290 points. The directions' energies are summed on it by tetrahedra, which have no smearing but converge more slowly with the k-mesh. The density, the spin and orbital moments and the elements' shares have a Gaussian smearing of 0.1 eV. The PAW data and the cutoff, of 627 eV, are the defaults of the DFT code."]}, "run_times": {"this_property": ["r²SCAN single point (11 atoms, 270 k-points, spin-polarised): 54 s on 8 vCPUs (Intel Xeon).", "NumPy and SciPy, dipolar sum over the spin density: 6 s on 8 vCPUs (Intel Xeon).", "r²SCAN single point with force-theorem magnetic anisotropy, continued from the converged state, 2 runs (11 atoms, 270 k-points, spin-polarised): 7.9 min (2,160-point k-mesh for the non-self-consistent bands) and 17 min (7,290-point k-mesh for the non-self-consistent bands) on 8 vCPUs (Intel Xeon).", "Together these used 3.4 vCPU-hours."]}}